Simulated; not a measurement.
{"formula": "HfZr2Ni2Pt2As4", "space_group": "Pm", "property": "plasma frequency and Fermi velocity", "method": {"name": "r²SCAN", "program": "The DFT code and BoltzTraP2 26.3.1", "known_error": "In our tests on 28 metals, its plasma frequencies missed the measured ones by 13% in the median and were mostly too high, most of all in the magnets Fe and FeSn, at 1.7 and 2.6 times the measured."}, "notes": ["BoltzTraP2 interpolated the bands from 774 irreducible k-points. The sums over the Fermi surface are at 300 K, without spin–orbit coupling. The plasma frequency is Drude's, unscreened. All electrons are taken to have one mean free path λ, which isn't calculated. Correlations that make electrons heavier are left out."], "caution": "Some of these results are doubtful; see the notes after them.", "values": {"plasma_frequency_eV": 1.14, "rms_fermi_velocity_1e5_m_per_s": 1.78, "resistivity_times_mean_free_path_1e-16_ohm_m2": 70.7, "lowest_plasma_frequency_eV": 0.76, "highest_plasma_frequency_eV": 1.34, "resistivity_times_mean_free_path_along_best_axis_1e-16_ohm_m2": 53.2, "resistivity_times_mean_free_path_along_worst_axis_1e-16_ohm_m2": 154}, "structure": {"cell": {"a": 6.555, "b": 3.877, "c": 7.427, "beta": 90.03}, "sites": [["Hf", "1a", 0, 0, 0], ["Zr", "1b", 0.0676, 0.5, 0.6265], ["Zr", "1b", 0.5521, 0.5, 0.4977], ["Ni", "1a", 0.9178, 0, 0.3626], ["Ni", "1b", 0.1565, 0.5, 0.2568], ["Pt", "1a", 0.3551, 0, 0.7522], ["Pt", "1b", 0.6995, 0.5, 0.8898], ["As", "1a", 0.2797, 0, 0.4005], ["As", "1a", 0.7782, 0, 0.6644], ["As", "1b", 0.3059, 0.5, 0.9671], ["As", "1b", 0.787, 0.5, 0.2112]], "relaxed_in": "r²SCAN", "starting_structure": "a calculated one from the Open Quantum Materials Database"}, "ground_state": {"method": "r²SCAN", "program": "dft", "energy_above_hull_meV_per_atom": 90, "magnetic_order": "none"}, "notes_on_the_results": {"notes": ["The plasma frequency is 1.34 eV along b, 1.24 at 5° from c and 0.76 at 5° from the normal to the bc plane, with a root mean square of 1.14. On their own k-mesh, these sums have 0.27 states per eV and atom at the Fermi level.", "The resistivity times λ is 53.2 × 10⁻¹⁶ Ω m² along b, 58.5 at 4° from c and 154 at 4° from the normal to the bc plane, with a harmonic mean of 70.7.", "In this method it has few carriers, whose number rests on a slight overlap of the bands, so these figures are only rough."]}, "run_times": {"this_property": ["r²SCAN single point with band energies, 5 runs (11 atoms, 240 k-points): from 20 s (bands at 110 k-points) to 47 s (bands at 774 k-points) on 16 vCPUs (AMD EPYC), summing to 3.0 min.", "BoltzTraP2, band interpolation and Boltzmann transport, 3 runs (11 atoms, 4 bands): from 2 s (110 irreducible k-points) to 4 s (774 irreducible k-points) on 4 vCPUs (AMD EPYC), summing to 8 s.", "Together these used 49 vCPU-minutes."]}}